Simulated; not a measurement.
{"formula": "Rb3VTe2Se2", "space_group": "Fmm2", "property": "electric field gradients and quadrupole couplings", "method": {"name": "r²SCAN+rVV10", "program": "dft", "known_error": "In our tests on 74 crystals, 83 quadrupole couplings of various elements lay typically 10% from the measured ones, and within 25% four times in five, though small ones can be far off."}, "notes": ["The gradients are for atoms at rest. Vzz is the tensor's principal value of largest size. A coupling is the size of eQVzz/h, for the isotope's tabulated quadrupole moment Q (Stone, IAEA, INDC(NDS)-0833, 2021). A site's number counts its element's sites in the structure's order.", "Spin–orbit coupling is left out, which can move the gradients at and beside Te. In our tests it moved some heavy elements' by next to nothing, and Bi's in Bi₂Se₃ by over half.", "The remaining notes are on the crystal's structure and ground state.", "Without spin–orbit coupling, a narrow gap in r²SCAN+rVV10 of a compound of Sb, Te, Hg or Tl can be too wide as well as too narrow."], "structure": {"cell": {"a": 10.844, "b": 12.788, "c": 8.684}, "sites": [["Rb", "4a", 0, 0, 0], ["Rb", "8b", 0.25, 0.25, 0.0983], ["V", "4a", 0, 0, 0.5173], ["Te", "8c", 0, 0.164, 0.3527], ["Se", "8d", 0.1697, 0, 0.6672]], "relaxed_in": "r²SCAN+rVV10", "starting_structure": "a calculated one from the Open Quantum Materials Database"}, "values": {"sites": {"Rb1": {"Vzz_1e21_V_per_m2": -4.85, "asymmetry": 0.7, "isotope": "87Rb", "quadrupole_coupling_size_MHz": 15.6, "highest_NQR_line_MHz": 8.43}, "Rb2": {"Vzz_1e21_V_per_m2": -3.87, "asymmetry": 0.2, "isotope": "87Rb", "quadrupole_coupling_size_MHz": 12.5, "highest_NQR_line_MHz": 6.29}, "V": {"Vzz_1e21_V_per_m2": -1.34, "asymmetry": 0.21, "Vzz_axis": "along a", "isotope": "51V", "quadrupole_coupling_size_MHz": 1.68, "highest_NQR_line_MHz": 0.359}, "Te": {"Vzz_1e21_V_per_m2": 13.1, "asymmetry": 0.73}, "Se": {"Vzz_1e21_V_per_m2": -3.22, "asymmetry": 0.24}}}, "ground_state": {"method": "r²SCAN+rVV10", "program": "dft", "energy_above_hull_meV_per_atom": 58, "magnetic_order": "none"}, "notes_on_the_results": {"notes": ["By Löwdin's projections, V's d orbitals hold 3.74 electrons, and dxy + dx²−y² − (dxz + dyz)/2 − dz² is −0.03, with z along the axis of Vzz. These counts move charge from anions to cations, so they compare only between sites with like neighbours, and to about 0.03 electron. A positive imbalance makes Vzz more positive, but uneven p orbitals, which aren't counted, often outweigh it."]}, "run_times": {"this_property": ["r²SCAN+rVV10 single point with electric field gradients (8 atoms, 144 k-points): 42 s on 4 vCPUs (Intel Xeon).", "r²SCAN+rVV10 single point (8 atoms, 144 k-points): 44 s on 4 vCPUs (Intel Xeon).", "Together these used 5.7 vCPU-minutes."]}}